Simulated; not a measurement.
{"material": "Hf0.5Zr0.5O2 with Pr on 12.5% of the cation sites and compensating vacancies on 3.12% of the O sites, stress-free", "wanted": "its permittivity, stiffness and piezoelectric constants", "series": ["Hf0.5Zr0.5O2 with 4 X on cation sites and 2 anion vacancies, in a cell of 32 formula units, stress-free: the element X changes", "Hf0.5Zr0.5O2 with 2n Pr on cation sites and n anion vacancies, in a cell of 32 formula units, stress-free: the number n changes", "Fluorite oxides with 4 Pr on cation sites and 2 anion vacancies, in a cell of 32 formula units, stress-free: the host changes"], "method": "Plane-wave PAW DFT in our DFT code, at 0 K, in a neutral periodic cell of 32 formula units, Hf14Zr14Pr4O62, with a smooth cutoff centred at 570 eV (510 in HSE06). Structures were searched with the learned potential PET-MAD, and relaxed on the forces of r²SCAN+rVV10. The cations are in one fixed quasi-random arrangement. Vacancies and guest anions are on the lowest sites that a search of each stress-free phase found. The search for the tetragonal phase leans against forms in which Hf and Zr lose their eighth bond, so such a form can lie lower. The cell's edges are relaxed and its angles held, but for the monoclinic one. The 4f shell of Pr is held in the core. Values in r²SCAN, PBEsol, LDA and HSE06 are each relaxed again in that functional, on its own lattice. Gaps are between the last filled and the first empty level on four k-points that include Γ, after a search for lower electronic states. Optical permittivities and Born charges are by perturbation theory, on k-points that our DFT code refines. The ions' harmonic response, the stiffness and the Berry phases are by finite differences on the k-point (¼, ¼, ¼), and in HSE06 on those four points.", "definitions": "Permittivities are relative and at fixed strain, stiffnesses are at fixed field, and piezoelectric constants are the proper ones. All are those of one domain, with no part from moving walls, hopping defects or a change of phase. Axes 1, 2 and 3 are x, y and z, which lie along or near each cell's a, b and c. In the polar phase a is the long axis, and c points along the polarisation as counted from the fluorite structure. The tetragonal phase has a cell like the fluorite's, and its fourfold axis is that of its largest shift, which is usually a. d33f is along c, with the plane across it clamped. A mean is a third of the trace. The effective polar frequency is that at which one vibration with all the Born charges' strength would give the ions' part of the permittivity. The shifts are means along axis 3, for a field or a strain along it, and linearity is tested only there. Coordinations are Hoppe's effective ones.", "known_errors": ["Mean errors of r²SCAN+rVV10 against measurements at room temperature, with marks that were set beforehand: monoclinic and polar fluorites' static permittivity, 17% on 4 values (mark 25%); bulk yttria-stabilised zirconia's static permittivity, 21% on 4 values (mark 20%) and 44% on 1 change with doping, which misses; doped tetragonal and cubic films' static permittivity, 41% on 6 values (mark 25%), which misses; yttria-stabilised zirconia's optical permittivity, 9% on 1 value (mark 10%).", "For HfO2 and its alloys alone, the sizes were off by these amounts: static permittivity −31 to +145% (8 values).", "For ZrO2 and its alloys alone, the sizes were off by these amounts: static permittivity −11 to +27% (6 values); optical permittivity +9% (1 value).", "Laboratories differ by up to about half on these permittivities. Stiffnesses, piezoelectric constants, strained films and uncompensated vacancies weren't checked against measurements.", "Against denser k-meshes, in one or two doped cells, the semilocal permittivities, stiffnesses and e33 moved by 0.2% at most, and the shears' e by under 2%, but the one k-point splits tetragonal HfO2's two equal principal values by up to 6%.", "In 16 polar cells VASP, along our DFT code's patterns of shifts, differed on average by 2.9% in the ions' part of ε33, 3.7% in e33 and 0.6% in C33.", "In 3 doped hafnias, the standard deviation between two or three quasi-random arrangements was 0 to 2% in the monoclinic phase's mean static permittivity, 1 to 5% in the polar one's, 18 to 39% in the tetragonal one's and 7 to 43% in e33.", "In 5 doped zirconias, the standard deviation between two or three quasi-random arrangements was 0 to 1% in the monoclinic phase's mean static permittivity, 1 to 10% in the polar one's, 2 to 7% in the tetragonal one's and 3 to 32% in e33."], "doubts": ["Some of these results are doubtful; see the notes after them."], "phases": {"polar orthorhombic (Pca2₁)": {"mean_static_permittivity": {"r²SCAN+rVV10": 24.6, "r²SCAN": 25.3, "PBEsol": 26.3, "LDA": 25.0, "HSE06": 24.6}, "static_permittivity_11_22_33": {"r²SCAN+rVV10": [21.4, 25.0, 27.5], "r²SCAN": [21.7, 26.0, 28.2], "PBEsol": [22.6, 27.0, 29.3], "LDA": [21.6, 25.6, 27.9], "HSE06": [21.0, 25.1, 27.9]}, "mean_optical_permittivity": {"r²SCAN+rVV10": 4.78, "r²SCAN": 4.75, "PBEsol": 5.19, "LDA": 5.2, "HSE06": 4.44}, "e33_C_per_m2": {"r²SCAN+rVV10": -1.09, "r²SCAN": -0.94, "PBEsol": -0.96, "LDA": -1.27, "HSE06": -0.89}, "e31_C_per_m2": {"r²SCAN+rVV10": -0.5, "r²SCAN": -0.82, "PBEsol": -0.32, "LDA": -0.2, "HSE06": -0.93}, "e32_C_per_m2": {"r²SCAN+rVV10": -1.23, "r²SCAN": -1.2, "PBEsol": -1.09, "LDA": -1.12, "HSE06": -1.15}, "e15_C_per_m2": {"r²SCAN+rVV10": 0.14, "r²SCAN": 0.04, "PBEsol": 0.17, "LDA": 0.22, "HSE06": -0.01}, "e24_C_per_m2": {"r²SCAN+rVV10": 0.7, "r²SCAN": 0.67, "PBEsol": 0.75, "LDA": 0.85, "HSE06": 0.6}, "d33_pm_per_V": {"r²SCAN+rVV10": -2.1, "r²SCAN": -1.3, "PBEsol": -1.9, "LDA": -3.1, "HSE06": -1.1}, "d31_pm_per_V": {"r²SCAN+rVV10": 0.8, "r²SCAN": -0.8, "PBEsol": 1.4, "LDA": 1.8, "HSE06": -1.6}, "d32_pm_per_V": {"r²SCAN+rVV10": -2.9, "r²SCAN": -2.6, "PBEsol": -2.9, "LDA": -2.7, "HSE06": -2.2}, "d15_pm_per_V": {"r²SCAN+rVV10": 2.8, "r²SCAN": 0.9, "PBEsol": 3.7, "LDA": 3.6, "HSE06": 0.0}, "d24_pm_per_V": {"r²SCAN+rVV10": 9.5, "r²SCAN": 9.2, "PBEsol": 11.0, "LDA": 12.4, "HSE06": 7.9}, "d33f_pm_per_V": {"r²SCAN+rVV10": -2.9, "r²SCAN": -2.48, "PBEsol": -2.55, "LDA": -3.45, "HSE06": -2.32}, "C11_C22_C33_GPa": {"r²SCAN+rVV10": [313, 357, 359], "r²SCAN": [297, 354, 358], "PBEsol": [300, 347, 349], "LDA": [338, 370, 367], "HSE06": [288, 362, 366]}, "C23_C13_C12_GPa": {"r²SCAN+rVV10": [129, 113, 140], "r²SCAN": [127, 104, 130], "PBEsol": [127, 110, 135], "LDA": [138, 130, 154], "HSE06": [127, 97, 125]}, "C44_C55_C66_GPa": {"r²SCAN+rVV10": [75, 60, 96], "r²SCAN": [74, 57, 93], "PBEsol": [69, 55, 91], "LDA": [71, 66, 96], "HSE06": [76, 55, 93]}, "Hill_bulk_and_shear_moduli_GPa": {"r²SCAN+rVV10": [197, 86], "r²SCAN": [190, 85], "PBEsol": [191, 81], "LDA": [212, 88], "HSE06": [187, 86]}, "gap_eV": {"r²SCAN+rVV10": 4.09, "r²SCAN": 4.13, "PBEsol": 3.67, "LDA": 3.64, "HSE06": 5.25}, "lattice_constants_A": {"r²SCAN+rVV10": [5.29, 5.103, 5.158], "r²SCAN": [5.309, 5.115, 5.172], "PBEsol": [5.279, 5.096, 5.15], "LDA": [5.226, 5.06, 5.109], "HSE06": [5.303, 5.109, 5.166]}, "what_explains_them_in_r²SCAN+rVV10": {"volume_per_cation_site_A3": 34.81, "density_g_per_cm3": 7.947, "by_element": {"Pr": {"coordination": 6.8, "bond_A": 2.379, "bader_charge_e": 2.22, "mean_born_charge_e": 4.16, "shift_against_O_pm_per_MV_per_cm": 1.26, "shift_against_O_pm_per_percent_of_strain": -1.81}, "Hf": {"coordination": 6.5, "bond_A": 2.124, "bader_charge_e": 2.72, "mean_born_charge_e": 5.18, "shift_against_O_pm_per_MV_per_cm": 1.02, "shift_against_O_pm_per_percent_of_strain": -0.84}, "Zr": {"coordination": 6.5, "bond_A": 2.144, "bader_charge_e": 2.68, "mean_born_charge_e": 5.28, "shift_against_O_pm_per_MV_per_cm": 0.98, "shift_against_O_pm_per_percent_of_strain": -0.71}, "O": {"coordination": 3.3, "bond_A": 2.147, "bader_charge_e": -1.36, "mean_born_charge_e": -2.63}}, "largest_shear_stress_that_the_held_shape_leaves_GPa": 0.8, "anions'_mean_polar_shift_A": 0.244, "vacancies'_and_guest_anions'_sites": [{"what": "anion vacancy", "bonded_sites": ["Hf", "Pr", "Zr"], "nearest_dopant_A": 2.1, "nearest_vacancy_A": 5.8}, {"what": "anion vacancy", "bonded_sites": ["Hf", "Hf", "Zr"], "nearest_dopant_A": 3.5, "nearest_vacancy_A": 5.8}], "effective_polar_frequency_per_cm": 283, "ions'_part_of_the_permittivity_33": {"linear": 22.8, "between fields of ±1 MV/cm": 22.9}, "with_the_ions_clamped": {"e33_C_per_m2": 0.51, "C33_GPa": 410}, "ions'_part_of_e33_C_per_m2": {"linear": -1.6, "between strains of ±0.5%": -1.6}}}, "tetragonal (P4₂/nmc)": {"mean_static_permittivity": {"r²SCAN+rVV10": 36.8, "r²SCAN": 33.2, "PBEsol": 39.3, "LDA": 34.1, "HSE06": 49.2}, "static_permittivity's_principal_values": {"r²SCAN+rVV10": [25.5, 38.6, 46.4], "r²SCAN": [24.8, 35.7, 39.0], "PBEsol": [27.3, 39.5, 51.2], "LDA": [25.9, 33.3, 43.1], "HSE06": [25.8, 42.2, 79.6]}, "mean_optical_permittivity": {"r²SCAN+rVV10": 4.85, "r²SCAN": 4.82, "PBEsol": 5.28, "LDA": 5.29, "HSE06": 4.51}, "Hill_bulk_and_shear_moduli_GPa": {"r²SCAN+rVV10": [203, 56]}, "gap_eV": {"r²SCAN+rVV10": 4.42, "r²SCAN": 4.48, "PBEsol": 3.93, "LDA": 3.94, "HSE06": 5.58}, "lattice_constants_A": {"r²SCAN+rVV10": [5.181, 5.14, 5.137], "r²SCAN": [5.203, 5.151, 5.148], "PBEsol": [5.165, 5.13, 5.127], "LDA": [5.115, 5.089, 5.085], "HSE06": [5.187, 5.143, 5.139]}, "share_of_Hf_and_Zr_with_eight_bonds_of_those_that_vacancies_allow": {"r²SCAN+rVV10": 0.71, "r²SCAN": 0.52, "PBEsol": 0.76, "LDA": 0.81, "HSE06": 0.81}, "what_explains_them_in_r²SCAN+rVV10": {"volume_per_cation_site_A3": 34.2, "density_g_per_cm3": 8.09, "by_element": {"Pr": {"coordination": 7.7, "bond_A": 2.411, "bader_charge_e": 2.23, "mean_born_charge_e": 4.18, "shift_against_O_pm_per_MV_per_cm": 1.02}, "Hf": {"coordination": 6.6, "bond_A": 2.137, "bader_charge_e": 2.73, "mean_born_charge_e": 5.23, "shift_against_O_pm_per_MV_per_cm": 1.79}, "Zr": {"coordination": 7.0, "bond_A": 2.163, "bader_charge_e": 2.69, "mean_born_charge_e": 5.37, "shift_against_O_pm_per_MV_per_cm": 1.07}, "O": {"coordination": 3.4, "bond_A": 2.169, "bader_charge_e": -1.37, "mean_born_charge_e": -2.66}}, "largest_shear_stress_that_the_held_shape_leaves_GPa": 0.3, "anions'_mean_tetragonal_shift_along_a_b_c_A": [0.14, 0.07, 0.07], "vacancies'_and_guest_anions'_sites": [{"what": "anion vacancy", "bonded_sites": ["Hf", "Hf", "Zr", "Zr"], "nearest_dopant_A": 4.0, "nearest_vacancy_A": 6.1}, {"what": "anion vacancy", "bonded_sites": ["Hf", "Zr", "Zr", "Zr"], "nearest_dopant_A": 4.0, "nearest_vacancy_A": 6.1}], "effective_polar_frequency_per_cm": 225, "ions'_part_of_the_permittivity_33": {"linear": 34.2, "between fields of ±1 MV/cm": 34.5}}}, "monoclinic (P2₁/c)": {"mean_static_permittivity": {"r²SCAN+rVV10": 19.1, "r²SCAN": 19.6, "PBEsol": 19.9, "LDA": 18.8, "HSE06": 18.9}, "static_permittivity's_principal_values": {"r²SCAN+rVV10": [16.3, 19.7, 21.2], "r²SCAN": [16.7, 20.2, 21.8], "PBEsol": [17.0, 20.5, 22.2], "LDA": [16.1, 19.4, 20.9], "HSE06": [16.4, 19.3, 20.9]}, "mean_optical_permittivity": {"r²SCAN+rVV10": 4.64, "r²SCAN": 4.61, "PBEsol": 5.02, "LDA": 5.04, "HSE06": 4.3}, "Hill_bulk_and_shear_moduli_GPa": {"r²SCAN+rVV10": [175, 84]}, "gap_eV": {"r²SCAN+rVV10": 4.11, "r²SCAN": 4.14, "PBEsol": 3.64, "LDA": 3.61, "HSE06": 5.25}, "lattice_constants_A": {"r²SCAN+rVV10": [5.326, 5.181, 5.249], "r²SCAN": [5.356, 5.202, 5.254], "PBEsol": [5.327, 5.181, 5.239], "LDA": [5.271, 5.137, 5.202], "HSE06": [5.358, 5.206, 5.24]}, "what_explains_them_in_r²SCAN+rVV10": {"angles_deg": [90.0, 90.0, 98.5], "volume_per_cation_site_A3": 35.82, "density_g_per_cm3": 7.723, "by_element": {"Pr": {"coordination": 6.7, "bond_A": 2.369, "bader_charge_e": 2.22, "mean_born_charge_e": 4.14, "shift_against_O_pm_per_MV_per_cm": 0.63}, "Hf": {"coordination": 6.5, "bond_A": 2.122, "bader_charge_e": 2.71, "mean_born_charge_e": 5.13, "shift_against_O_pm_per_MV_per_cm": 0.58}, "Zr": {"coordination": 6.5, "bond_A": 2.14, "bader_charge_e": 2.67, "mean_born_charge_e": 5.19, "shift_against_O_pm_per_MV_per_cm": 0.6}, "O": {"coordination": 3.3, "bond_A": 2.145, "bader_charge_e": -1.36, "mean_born_charge_e": -2.6}}, "largest_shear_stress_that_the_held_shape_leaves_GPa": 0.3, "vacancies'_and_guest_anions'_sites": [{"what": "anion vacancy", "bonded_sites": ["Hf", "Pr", "Zr"], "nearest_dopant_A": 2.1, "nearest_vacancy_A": 5.5}, {"what": "anion vacancy", "bonded_sites": ["Hf", "Hf", "Zr"], "nearest_dopant_A": 3.6, "nearest_vacancy_A": 5.5}], "effective_polar_frequency_per_cm": 326, "ions'_part_of_the_permittivity_33": {"linear": 15.0, "between fields of ±1 MV/cm": 15.0}}}}, "changes": {"from": "Hf0.5Zr0.5O2, stress-free", "the polar phase's mean static permittivity": {"r²SCAN+rVV10": 1.7, "r²SCAN": 1.7, "PBEsol": 2.1, "LDA": 2.3, "HSE06": 1.9, "methods_agree_on_the_sign": "yes"}, "the polar phase's e33, in C/m²": {"r²SCAN+rVV10": 0.43, "r²SCAN": 0.43, "PBEsol": 0.48, "LDA": 0.34, "HSE06": 0.46, "methods_agree_on_the_sign": "yes"}, "the polar phase's d33 with its plane clamped, in pm/V": {"r²SCAN+rVV10": 0.98, "r²SCAN": 1.0, "PBEsol": 1.27, "LDA": 0.71, "HSE06": 1.0, "methods_agree_on_the_sign": "yes"}, "the tetragonal phase's mean static permittivity": {"r²SCAN+rVV10": -23.4, "r²SCAN": -44.1, "PBEsol": -24.1, "LDA": -12.1, "HSE06": -13.7, "methods_agree_on_the_sign": "yes"}, "the monoclinic phase's mean static permittivity": {"r²SCAN+rVV10": 0.6, "r²SCAN": 0.8, "PBEsol": 0.5, "LDA": 0.3, "HSE06": 0.8, "methods_agree_on_the_sign": "yes"}}, "r²SCAN+rVV10_structure_of_the_polar_phase": {"cell_A": [[10.581, 0.0, 0.0], [0.0, 10.206, 0.0], [0.0, 0.0, 10.316]], "fractional_positions": {"Pr": "0.9876 0.9999 0.0001; 0.7601 0.4888 0.7360; 0.5040 0.4946 0.4966; 0.5101 0.2490 0.2453", "Hf": "0.9845 0.9897 0.5065; 0.0189 0.7573 0.2493; 0.9909 0.4934 0.4930; 0.0178 0.2591 0.7503; 0.7368 0.7579 0.5004; 0.7613 0.2506 0.4849; 0.4964 0.7687 0.7478; 0.5114 0.7542 0.2414; 0.4818 0.4953 0.0051; 0.5076 0.2594 0.7669; 0.2604 0.9882 0.2503; 0.2325 0.7563 0.9979; 0.2282 0.7546 0.5026; 0.2322 0.2668 0.0062", "Zr": "0.0166 0.7545 0.7515; 0.9841 0.4924 0.9998; 0.0206 0.2615 0.2537; 0.7642 0.9903 0.7479; 0.7630 0.9906 0.2642; 0.7394 0.7704 0.0188; 0.7685 0.4906 0.2483; 0.7343 0.2612 0.9983; 0.4789 0.9914 0.9983; 0.4775 0.9739 0.4856; 0.2588 0.9961 0.7486; 0.2684 0.4911 0.7498; 0.2642 0.4930 0.2509; 0.2392 0.2595 0.5042", "O": "0.8534 0.8474 0.8735; 0.8815 0.8483 0.6260; 0.8667 0.8579 0.3822; 0.8743 0.8520 0.1403; 0.9327 0.5946 0.8237; 0.8247 0.5867 0.5402; 0.9367 0.5910 0.3099; 0.8134 0.5938 0.0598; 0.8738 0.3429 0.8763; 0.8977 0.3531 0.6152; 0.8794 0.3600 0.3704; 0.8859 0.3629 0.1249; 0.9270 0.0922 0.8039; 0.8199 0.0847 0.5766; 0.9221 0.1035 0.3423; 0.8049 0.1092 0.1049; 0.6109 0.8632 0.8759; 0.6225 0.9091 0.6210; 0.6116 0.8686 0.3759; 0.6298 0.9032 0.1305; 0.6110 0.6557 0.6321; 0.6742 0.6467 0.3338; 0.5725 0.6618 0.0703; 0.6065 0.3922 0.8750; 0.6329 0.3187 0.6172; 0.6476 0.3794 0.3682; 0.6369 0.4012 0.1147; 0.6761 0.1486 0.8207; 0.6593 0.1182 0.3777; 0.5644 0.1595 0.0435; 0.3574 0.8615 0.8734; 0.3764 0.8557 0.6213; 0.3623 0.8413 0.3761; 0.3831 0.8558 0.1231; 0.4446 0.5978 0.8300; 0.3234 0.6045 0.5855; 0.4311 0.5888 0.3010; 0.3178 0.5971 0.0680; 0.3654 0.3598 0.8783; 0.3844 0.3499 0.6358; 0.3579 0.3595 0.3784; 0.3723 0.3664 0.1184; 0.4290 0.0863 0.8190; 0.3417 0.0988 0.5738; 0.4241 0.0637 0.3216; 0.3186 0.0956 0.0782; 0.1197 0.8840 0.8654; 0.1331 0.8936 0.6206; 0.1117 0.8949 0.3747; 0.1410 0.8828 0.1294; 0.1842 0.6525 0.8248; 0.0689 0.6561 0.5747; 0.1789 0.6566 0.3297; 0.0646 0.6628 0.0706; 0.1174 0.3915 0.8762; 0.1389 0.3944 0.6258; 0.1196 0.3925 0.3761; 0.1317 0.4052 0.1260; 0.1775 0.1540 0.8349; 0.0793 0.1507 0.5809; 0.1822 0.1539 0.3288; 0.0780 0.1746 0.0876"}}, "notes_on_the_results": {"doubts": ["In r²SCAN+rVV10, r²SCAN and PBEsol the tetragonal cell has distorted with the cell's own period, and only 52 to 76% of the Hf and Zr that could have eight bonds keep them. That can halve its permittivity.", "The tetragonal phase's atoms moved further after its cell was relaxed, which leaves a stress of 0.6 GPa in r²SCAN."]}, "run_times": ["one phase's search with PET-MAD, and its r²SCAN+rVV10 relaxations in our DFT code, 6 runs (94 atoms): 873 to 4,040 s each on 8 vCPUs (AMD EPYC, Intel Xeon).", "r²SCAN+rVV10 relaxations and responses to fields and strains, for 3 phases, in our DFT code (94 atoms): 4,521 s on 16 vCPUs (Intel Xeon 6975P-C).", "the phases relaxed again in r²SCAN, in our DFT code, with steps from PET-MAD (94 atoms): 507 s on 8 vCPUs (Intel Xeon).", "r²SCAN relaxations and responses to fields and strains, for 3 phases, in our DFT code (94 atoms): 3,391 s on 16 vCPUs (AMD EPYC 9755).", "the phases relaxed again in PBEsol, in our DFT code, with steps from PET-MAD (94 atoms): 442 s on 8 vCPUs (Intel Xeon).", "PBEsol relaxations and responses to fields and strains, for 3 phases, in our DFT code (94 atoms): 2,445 s on 16 vCPUs (AMD EPYC 9755).", "the phases relaxed again in LDA, in our DFT code, with steps from PET-MAD (94 atoms): 309 s on 8 vCPUs (AMD EPYC).", "LDA relaxations and responses to fields and strains, for 3 phases, in our DFT code (94 atoms): 1,628 s on 16 vCPUs (AMD EPYC 9755).", "HSE06 relaxations and responses to fields and strains, for 3 phases, in our DFT code (94 atoms): 504 s on one H100."]}